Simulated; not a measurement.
{"formula": "KZr2(AsO4)3", "space_group": "R-3c", "property": "infrared spectrum", "method": {"name": "r²SCAN, from the harmonic vibrations at Γ and the Born charges", "program": "dft", "known_error": "In our tests of r²SCAN on 200 measured infrared and Raman lines of 41 crystals, half of the frequencies were within 1.6% and nine in ten within 7%, soft ones worst, but no intensity was compared with a measurement."}, "notes": ["By symmetry, the optical modes are 8A1g + 17Eg, seen in Raman spectra alone; 9A2u + 18Eu, seen in infrared spectra alone; and 9A1u + 9A2g, seen in neither.", "Only a few kinds of bond are examined in naming a mode's motion, so it may also stretch others.", "The lines are at their harmonic, transverse frequencies. Stability away from Γ wasn't calculated. Intensities are areas, averaged over directions and for a mole of the formula as it's written. A relative one has the largest as 100, and is null where symmetry forbids the line. Brackets give the direction of the field that is absorbed. Only the main shares of the kinetic energy are given.", "The remaining notes are on the crystal's structure and ground state.", "The gap in r²SCAN is typically 20 to 30% too narrow, by our tests."], "caution": "Some of these results are doubtful; see the notes after them.", "structure": {"cell": {"a": 9.134, "c": 24.494}, "sites": [["K", "6b", 0, 0, 0], ["Zr", "12c", 0, 0, 0.1471], ["As", "18e", 0.2849, 0, 0.25], ["O", "36f", 0.0279, 0.191, 0.9063], ["O", "36f", 0.0411, 0.2038, 0.1946]], "relaxed_in": "r²SCAN", "starting_structure": "a calculated one from the Materials Project"}, "values": {"infrared_active_lines": 27, "strongest_line_cm-1": 817, "its_intensity_km_per_mol": 7450, "total_intensity_km_per_mol": 18095, "highest_polar_longitudinal_frequency_cm-1": 1020, "lines": [{"frequency_cm-1": 22, "symmetry": "A2g", "relative_intensity": null, "raman_active": false, "kinetic_energy": "O 98%", "motion": "turns AsO₄ groups"}, {"frequency_cm-1": 44, "symmetry": "Eg", "relative_intensity": null, "raman_active": true, "kinetic_energy": "O 83%", "motion": "turns AsO₄ groups"}, {"frequency_cm-1": 57, "symmetry": "Eu (⊥ c)", "relative_intensity": 0, "raman_active": false, "kinetic_energy": "K 70%, O 23%"}, {"frequency_cm-1": 71, "symmetry": "Eu (⊥ c)", "relative_intensity": 1, "raman_active": false, "kinetic_energy": "K 92%"}, {"frequency_cm-1": 79, "symmetry": "Eu (⊥ c)", "relative_intensity": 0, "raman_active": false, "kinetic_energy": "O 55%, As 23%, K 21%"}, {"frequency_cm-1": 103, "symmetry": "Eg", "relative_intensity": null, "raman_active": true, "kinetic_energy": "Zr 44%, As 31%, O 25%"}, {"frequency_cm-1": 108, "symmetry": "Eg", "relative_intensity": null, "raman_active": true, "kinetic_energy": "O 71%, As 20%"}, {"frequency_cm-1": 110, "symmetry": "A1g", "relative_intensity": null, "raman_active": true, "kinetic_energy": "O 55%, Zr 39%"}, {"frequency_cm-1": 115, "symmetry": "A2u (∥ c)", "relative_intensity": 0, "raman_active": false, "kinetic_energy": "O 85%", "motion": "turns AsO₄ groups"}, {"frequency_cm-1": 119, "symmetry": "A1g", "relative_intensity": null, "raman_active": true, "kinetic_energy": "O 52%, As 39%", "motion": "shifts AsO₄ groups"}, {"frequency_cm-1": 120, "symmetry": "A2g", "relative_intensity": null, "raman_active": false, "kinetic_energy": "As 51%, O 28%, Zr 22%", "motion": "shifts AsO₄ groups"}, {"frequency_cm-1": 121, "symmetry": "A1u", "relative_intensity": null, "raman_active": false, "kinetic_energy": "O 50%, K 25%, As 17%"}, {"frequency_cm-1": 123, "symmetry": "A2u (∥ c)", "relative_intensity": 0, "raman_active": false, "kinetic_energy": "O 65%, As 31%", "motion": "shifts AsO₄ groups"}, {"frequency_cm-1": 127, "symmetry": "Eg", "relative_intensity": null, "raman_active": true, "kinetic_energy": "O 47%, As 39%", "motion": "shifts AsO₄ groups"}, {"frequency_cm-1": 130, "symmetry": "Eu (⊥ c)", "relative_intensity": 1, "raman_active": false, "kinetic_energy": "Zr 34%, As 32%, O 28%"}, {"frequency_cm-1": 160, "symmetry": "A2g", "relative_intensity": null, "raman_active": false, "kinetic_energy": "O 68%, As 25%"}, {"frequency_cm-1": 161, "symmetry": "Eg", "relative_intensity": null, "raman_active": true, "kinetic_energy": "O 74%, As 17%", "motion": "turns AsO₄ groups"}, {"frequency_cm-1": 169, "symmetry": "A2u (∥ c)", "relative_intensity": 1, "raman_active": false, "kinetic_energy": "K 88%"}, {"frequency_cm-1": 169, "symmetry": "A1u", "relative_intensity": null, "raman_active": false, "kinetic_energy": "K 61%, O 31%"}, {"frequency_cm-1": 186, "symmetry": "Eu (⊥ c)", "relative_intensity": 1, "raman_active": false, "kinetic_energy": "O 86%", "motion": "turns AsO₄ groups"}, {"frequency_cm-1": 208, "symmetry": "Eu (⊥ c)", "relative_intensity": 0, "raman_active": false, "kinetic_energy": "O 76%", "motion": "turns AsO₄ groups"}, {"frequency_cm-1": 215, "symmetry": "A2g", "relative_intensity": null, "raman_active": false, "kinetic_energy": "Zr 56%, O 35%"}, {"frequency_cm-1": 215, "symmetry": "A1u", "relative_intensity": null, "raman_active": false, "kinetic_energy": "O 69%"}, {"frequency_cm-1": 218, "symmetry": "Eu (⊥ c)", "relative_intensity": 3, "raman_active": false, "kinetic_energy": "O 54%, Zr 37%"}, {"frequency_cm-1": 220, "symmetry": "A2u (∥ c)", "relative_intensity": 5, "raman_active": false, "kinetic_energy": "O 67%, Zr 28%"}, {"frequency_cm-1": 233, "symmetry": "Eg", "relative_intensity": null, "raman_active": true, "kinetic_energy": "O 55%, Zr 41%"}, {"frequency_cm-1": 246, "symmetry": "Eu (⊥ c)", "relative_intensity": 0, "raman_active": false, "kinetic_energy": "O 76%"}, {"frequency_cm-1": 248, "symmetry": "A1g", "relative_intensity": null, "raman_active": true, "kinetic_energy": "O 74%, Zr 25%"}, {"frequency_cm-1": 252, "symmetry": "Eg", "relative_intensity": null, "raman_active": true, "kinetic_energy": "O 73%, As 16%"}, {"frequency_cm-1": 258, "symmetry": "A1u", "relative_intensity": null, "raman_active": false, "kinetic_energy": "Zr 44%, O 43%"}, {"frequency_cm-1": 268, "symmetry": "Eu (⊥ c)", "relative_intensity": 40, "raman_active": false, "kinetic_energy": "O 65%, Zr 32%"}, {"frequency_cm-1": 273, "symmetry": "A2u (∥ c)", "relative_intensity": 20, "raman_active": false, "kinetic_energy": "O 85%"}, {"frequency_cm-1": 284, "symmetry": "Eu (⊥ c)", "relative_intensity": 3, "raman_active": false, "kinetic_energy": "O 93%", "motion": "bends AsO₄ groups"}, {"frequency_cm-1": 287, "symmetry": "Eg", "relative_intensity": null, "raman_active": true, "kinetic_energy": "O 67%, Zr 22%"}, {"frequency_cm-1": 311, "symmetry": "Eg", "relative_intensity": null, "raman_active": true, "kinetic_energy": "O 78%", "motion": "bends AsO₄ groups"}, {"frequency_cm-1": 314, "symmetry": "A2g", "relative_intensity": null, "raman_active": false, "kinetic_energy": "O 71%, As 29%"}, {"frequency_cm-1": 337, "symmetry": "Eu (⊥ c)", "relative_intensity": 0, "raman_active": false, "kinetic_energy": "O 81%, As 17%", "motion": "bends AsO₄ groups"}, {"frequency_cm-1": 341, "symmetry": "A1g", "relative_intensity": null, "raman_active": true, "kinetic_energy": "O 95%", "motion": "bends AsO₄ groups"}, {"frequency_cm-1": 349, "symmetry": "A1g", "relative_intensity": null, "raman_active": true, "kinetic_energy": "O 80%", "motion": "bends AsO₄ groups"}, {"frequency_cm-1": 350, "symmetry": "A1u", "relative_intensity": null, "raman_active": false, "kinetic_energy": "O 76%, As 24%", "motion": "bends AsO₄ groups"}, {"frequency_cm-1": 356, "symmetry": "Eg", "relative_intensity": null, "raman_active": true, "kinetic_energy": "O 80%, As 16%", "motion": "bends AsO₄ groups"}, {"frequency_cm-1": 358, "symmetry": "Eu (⊥ c)", "relative_intensity": 0, "raman_active": false, "kinetic_energy": "O 63%, As 29%", "motion": "bends AsO₄ groups"}, {"frequency_cm-1": 370, "symmetry": "A2g", "relative_intensity": null, "raman_active": false, "kinetic_energy": "O 64%, As 34%", "motion": "bends AsO₄ groups"}, {"frequency_cm-1": 371, "symmetry": "A2u (∥ c)", "relative_intensity": 1, "raman_active": false, "kinetic_energy": "As 44%, O 29%, Zr 27%"}, {"frequency_cm-1": 373, "symmetry": "Eg", "relative_intensity": null, "raman_active": true, "kinetic_energy": "O 79%, As 18%", "motion": "bends AsO₄ groups"}, {"frequency_cm-1": 377, "symmetry": "A1u", "relative_intensity": null, "raman_active": false, "kinetic_energy": "O 71%, Zr 25%", "motion": "bends AsO₄ groups"}, {"frequency_cm-1": 386, "symmetry": "Eu (⊥ c)", "relative_intensity": 0, "raman_active": false, "kinetic_energy": "O 48%, As 38%", "motion": "bends AsO₄ groups"}, {"frequency_cm-1": 391, "symmetry": "A1u", "relative_intensity": null, "raman_active": false, "kinetic_energy": "O 76%, As 20%", "motion": "bends AsO₄ groups"}, {"frequency_cm-1": 419, "symmetry": "Eg", "relative_intensity": null, "raman_active": true, "kinetic_energy": "O 53%, As 29%, Zr 18%", "motion": "bends AsO₄ groups"}, {"frequency_cm-1": 427, "symmetry": "A1g", "relative_intensity": null, "raman_active": true, "kinetic_energy": "O 60%, As 23%, Zr 17%", "motion": "bends AsO₄ groups"}, {"frequency_cm-1": 447, "symmetry": "A2u (∥ c)", "relative_intensity": 5, "raman_active": false, "kinetic_energy": "O 62%, As 38%", "motion": "bends AsO₄ groups"}, {"frequency_cm-1": 457, "symmetry": "Eg", "relative_intensity": null, "raman_active": true, "kinetic_energy": "O 62%, As 33%", "motion": "bends AsO₄ groups"}, {"frequency_cm-1": 483, "symmetry": "Eu (⊥ c)", "relative_intensity": 0, "raman_active": false, "kinetic_energy": "O 64%, As 27%", "motion": "bends AsO₄ groups"}, {"frequency_cm-1": 501, "symmetry": "A2g", "relative_intensity": null, "raman_active": false, "kinetic_energy": "O 65%, As 23%", "motion": "bends AsO₄ groups"}, {"frequency_cm-1": 817, "symmetry": "Eu (⊥ c)", "relative_intensity": 100, "raman_active": false, "kinetic_energy": "O 84%, As 16%", "motion": "stretches As–O antisymmetrically"}, {"frequency_cm-1": 820, "symmetry": "Eg", "relative_intensity": null, "raman_active": true, "kinetic_energy": "O 83%, As 17%", "motion": "stretches As–O antisymmetrically"}, {"frequency_cm-1": 832, "symmetry": "A2u (∥ c)", "relative_intensity": 45, "raman_active": false, "kinetic_energy": "O 84%, As 16%", "motion": "stretches As–O antisymmetrically"}, {"frequency_cm-1": 832, "symmetry": "A1g", "relative_intensity": null, "raman_active": true, "kinetic_energy": "O 84%, As 16%", "motion": "stretches As–O antisymmetrically"}, {"frequency_cm-1": 834, "symmetry": "Eu (⊥ c)", "relative_intensity": 6, "raman_active": false, "kinetic_energy": "O 84%, As 16%", "motion": "stretches As–O antisymmetrically"}, {"frequency_cm-1": 838, "symmetry": "Eg", "relative_intensity": null, "raman_active": true, "kinetic_energy": "O 86%", "motion": "stretches As–O antisymmetrically"}, {"frequency_cm-1": 845, "symmetry": "Eu (⊥ c)", "relative_intensity": 4, "raman_active": false, "kinetic_energy": "O 86%", "motion": "stretches As–O antisymmetrically"}, {"frequency_cm-1": 846, "symmetry": "Eg", "relative_intensity": null, "raman_active": true, "kinetic_energy": "O 85%", "motion": "stretches As–O antisymmetrically"}, {"frequency_cm-1": 847, "symmetry": "A2g", "relative_intensity": null, "raman_active": false, "kinetic_energy": "O 84%, As 16%", "motion": "stretches As–O antisymmetrically"}, {"frequency_cm-1": 941, "symmetry": "Eg", "relative_intensity": null, "raman_active": true, "kinetic_energy": "O 98%", "motion": "stretches As–O symmetrically"}, {"frequency_cm-1": 941, "symmetry": "Eu (⊥ c)", "relative_intensity": 0, "raman_active": false, "kinetic_energy": "O 99%", "motion": "stretches As–O symmetrically"}, {"frequency_cm-1": 946, "symmetry": "A1u", "relative_intensity": null, "raman_active": false, "kinetic_energy": "O 98%", "motion": "stretches As–O symmetrically"}, {"frequency_cm-1": 974, "symmetry": "A1g", "relative_intensity": null, "raman_active": true, "kinetic_energy": "O 100%", "motion": "stretches As–O symmetrically"}, {"frequency_cm-1": 1003, "symmetry": "A2u (∥ c)", "relative_intensity": 2, "raman_active": false, "kinetic_energy": "O 87%", "motion": "stretches As–O antisymmetrically"}, {"frequency_cm-1": 1004, "symmetry": "A1u", "relative_intensity": null, "raman_active": false, "kinetic_energy": "O 87%", "motion": "stretches As–O antisymmetrically"}, {"frequency_cm-1": 1009, "symmetry": "A2g", "relative_intensity": null, "raman_active": false, "kinetic_energy": "O 87%", "motion": "stretches As–O antisymmetrically"}]}, "ground_state": {"method": "r²SCAN", "program": "dft", "energy_above_hull_meV_per_atom": 0, "magnetic_order": "none"}, "notes_on_the_results": {"notes": ["The Born charges, as means over directions and each element's atoms, are 1.23 for K, 5.84 for Zr, 4.12 for As and −2.11 for O. A line's dipole needn't follow from the mean Born charges, since their principal values run from −4.18 to −1.08 for O.", "The lowest vibration at Γ, at 22 cm⁻¹, is too near zero to tell whether the crystal would distort."]}, "run_times": {"this_property": ["r²SCAN DFPT Γ-point phonons, permittivity and Born charges with their ground state (36 atoms, 16 k-points, further k-points of its own for the field's response): 77 s on 16 vCPUs (AMD EPYC)."]}}